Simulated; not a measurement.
{"series": "W(N(CH3)2)*, on the clean faces of conductors", "what_changes": "the face", "about": "These values are gathered from the members' own records, and the series may have further members that aren't given here. A pair of members is compared in the methods that have both. The methods disagree on it if two put it in opposite orders, each by more than any stated margin, and it's otherwise too close to tell if one is within that margin. Signs are counted likewise. A percentage is null where the mean size is within the margin. Agreement between methods doesn't show that they're right.", "quantities": [{"quantity": "the energy of W(solid) + 2 CH4(g) + NH3(g) → W(N(CH3)2)* + 2.5 H2(g), in eV", "methods_and_checks": ["Plane-wave PAW DFT. rev-vdW-DF2 made the structures and vibrations, from starts that learned potentials proposed, and r²SCAN+rVV10, optB88-vdW and RPBE are single points on those structures. optB88-vdW is close kin to rev-vdW-DF2, so their agreement shows little, and RPBE has no dispersion, so it binds large fragments too weakly. A star marks what is adsorbed. Each fragment is alone in its cell on a clean face, where a film that grows is crowded and rough. Energies are electronic, with no zero-point energy unless they say so. Against 9 binding energies of H, O and small molecules on Ru, Rh and Ir, derived from measurements, the mean absolute error was 0.33 eV (29% of the mean size) in rev-vdW-DF2, 0.49 (43%) in r²SCAN+rVV10, 0.33 (29%) in optB88-vdW and 0.29 (25%) in RPBE. In rev-vdW-DF2, all of them were too strong. RPBE's error is mostly that of NH₃ and two alkanes, which it binds too weakly or not at all. In rev-vdW-DF2, 7 differences between them of over 0.2 eV (0.61 on average) were 25% off, and 100% had the right sign. So rev-vdW-DF2 missed our pass mark (0.2 eV and 25%, with differences under 50% off and 85% right in sign). Trends between faces are barely tested. No measured case had a halogen, a precursor or a large ligand, or was on Mo or a compound. In all 26 whole reactions that were checked against tabulated enthalpies (of metal halides, carbonyls and RuO₄), all four methods put the way from the gaseous precursor to the film too far uphill, by a mean 1.6 to 1.9 eV a molecule (47% to 57% of the mean size). Their spread doesn't show this error, and how it's shared among the steps is unknown."], "members": [{"member": "W(110)", "rev-vdW-DF2": 1.9, "r²SCAN+rVV10": 2.11, "optB88-vdW": 1.78, "RPBE": 3.03}, {"member": "tetragonal WSi₂(112)", "rev-vdW-DF2": 1.39, "r²SCAN+rVV10": 1.55, "optB88-vdW": 1.32, "RPBE": 2.02}], "agreement": {"margin": 0.05, "all methods but RPBE": {"on_each_member's_sign": {"agree": 2, "disagree": 0}, "on_each_pair's_order": {"agree": 1, "disagree": 0}}, "all methods": {"on_each_member's_sign": {"agree": 2, "disagree": 0}, "on_each_pair's_order": {"agree": 1, "disagree": 0}}, "r²SCAN+rVV10 against rev-vdW-DF2": {"on_each_member's_sign": {"agree": 2, "disagree": 0}, "on_each_pair's_order": {"agree": 1, "disagree": 0}, "mean_difference": 0.185, "mean_absolute_difference_as_percent_of_the_mean_size": 11.2, "mean_absolute_difference_in_changes_between_members_as_percent_of_their_mean_size": 9.8}, "optB88-vdW against rev-vdW-DF2": {"on_each_member's_sign": {"agree": 2, "disagree": 0}, "on_each_pair's_order": {"agree": 1, "disagree": 0}, "mean_difference": -0.095, "mean_absolute_difference_as_percent_of_the_mean_size": 5.8, "mean_absolute_difference_in_changes_between_members_as_percent_of_their_mean_size": 9.8}, "RPBE against rev-vdW-DF2": {"on_each_member's_sign": {"agree": 2, "disagree": 0}, "on_each_pair's_order": {"agree": 1, "disagree": 0}, "mean_difference": 0.88, "mean_absolute_difference_as_percent_of_the_mean_size": 53.5, "mean_absolute_difference_in_changes_between_members_as_percent_of_their_mean_size": 98.0}}}]}